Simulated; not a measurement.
{"formula": "YIrZn4", "space_group": "F-43m", "property": "effective masses", "method": {"name": "r²SCAN without spin–orbit coupling or phonons, as the bare bands' conductivity masses, averaged over each edge's carriers at 300 K", "program": "The DFT code and BoltzTraP2 26.3.1", "known_error": "In our tests against HSE06 with spin–orbit coupling, r²SCAN's mean masses were 8% off for the electrons of 12 semiconductors and 13% off for the holes of nine, which were mostly too light."}, "notes": ["The distance to the next band is the least at one k-point, among the states within 0.1 eV of the edge.", "Spin–orbit coupling on its heavy atoms can change the masses markedly.", "The remaining notes are on the crystal's structure and ground state.", "In an intermetallic compound, boride, carbide or silicide of a transition metal, the gap in r²SCAN can be too wide as well as too narrow."], "values": {"electron_mass_mₑ": 1.5, "electron_density_of_states_mass_mₑ": 3.5, "effective_density_of_conduction_states_at_300_K_per_cm3": 1.6e+20, "conduction_bottom_at": "X", "distance_to_the_next_conduction_band_eV": 0.36, "hole_mass_mₑ": 0.18, "hole_density_of_states_mass_mₑ": 0.63, "effective_density_of_valence_states_at_300_K_per_cm3": 1.2e+19, "valence_top_at": "W", "distance_to_the_next_valence_band_eV": 1.5}, "structure": {"cell": {"a": 7.156}, "sites": [["Y", "4a", 0, 0, 0], ["Ir", "4c", 0.25, 0.25, 0.25], ["Zn", "16e", 0.6238, 0.6238, 0.6238]], "relaxed_in": "r²SCAN", "starting_structure": "a calculated one from the Alexandria database"}, "ground_state": {"method": "r²SCAN", "program": "dft", "energy_above_hull_meV_per_atom": 0, "magnetic_order": "none"}, "run_times": {"this_property": ["r²SCAN single point with band energies, 6 runs (6 atoms, 5×5×5 k-mesh): from 6 s (bands at 29 k-points) to 24 s (bands at 320 k-points) on 4 vCPUs (AMD EPYC), summing to 82 s.", "BoltzTraP2, band interpolation and Boltzmann transport (6 atoms, 3 bands, 382 irreducible k-points): 17 s on 4 vCPUs (AMD EPYC).", "Together these used 6.6 vCPU-minutes."]}}